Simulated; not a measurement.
{"formula": "C7H14ClNO2", "space_group": "P2_1/m", "property": "relaxed structure and formation energy", "method": {"name": "r²SCAN+rVV10", "program": "dft", "known_error": "On molecular and organic crystals with hydrogen in our tests, none with a Hubbard U, it put 14 formation energies 0.1 eV per atom below their measured enthalpies, and made volumes 5% too small, on average. Its competing phases and elements may have used any of our builds. Put on one zero, their energies agreed within 0.13 meV per atom in nine of ten, but about one magnetic run in fifty ended in another state."}, "notes": ["The hull is built from a list of measured and predicted phases of these elements, in the same method. Most of those were relaxed by a learned potential and then loosely by DFT, which in a few left the potential's cell as it was.", "The formation energy leaves out zero-point energy, which matters with so much hydrogen, and in our tests those of compounds rich in N–H bonds lay 0.06 to 0.19 eV per atom below their measured enthalpies.", "The cohesive energy is relative to free atoms, and not to free molecules.", "An organic compound can lie far above the hull and still keep, since its bonds change only over high barriers.", "The groups are judged by their atoms' distances, and leave out bonds to metals.", "A label such as C1 counts that element's sites, in the structure's order.", "The formation energy is relative to graphite, H₂ molecules, O₂ molecules, N₂ molecules and Cl₂ molecules.", "Our list of phases has no other structure of this formula, so none was compared.", "In a crystal of molecules, the gap in r²SCAN+rVV10 was typically 35 to 45% narrower than by G₀W₀ in our tests."], "structure": {"cell": {"a": 7.083, "b": 6.286, "c": 9.316, "beta": 95.53}, "sites": [["C", "2e", 0.0688, 0.25, 0.171], ["C", "2e", 0.6205, 0.25, 0.4567], ["C", "2e", 0.7173, 0.25, 0.3175], ["C", "4f", 0.0532, 0.5507, 0.8263], ["C", "4f", 0.1631, 0.5487, 0.6935], ["H", "2e", 0.1725, 0.25, 0.2665], ["H", "2e", 0.1473, 0.25, 0.0755], ["H", "2e", 0.6096, 0.25, 0.096], ["H", "2e", 0.6797, 0.25, 0.6611], ["H", "4f", 0.0357, 0.591, 0.1746], ["H", "4f", 0.063, 0.5435, 0.5969], ["H", "4f", 0.1505, 0.5421, 0.9251], ["H", "4f", 0.2549, 0.0904, 0.6912], ["H", "4f", 0.4775, 0.1156, 0.2011], ["O", "2e", 0.4494, 0.25, 0.4593], ["O", "2e", 0.7459, 0.25, 0.5712], ["N", "2e", 0.5601, 0.25, 0.197], ["Cl", "2e", 0.5815, 0.25, 0.8569]], "relaxed_in": "r²SCAN+rVV10", "before_relaxation": {"source": "a measured one from the Crystallography Open Database", "space_group": "P2_1/m", "cell": {"a": 7.382, "b": 6.357, "c": 9.374, "beta": 96.24}, "sites": [["C", "2e", 0.0557, 0.25, 0.1799], ["C", "2e", 0.6181, 0.25, 0.4525], ["C", "2e", 0.7137, 0.25, 0.3163], ["C", "4f", 0.0597, 0.555, 0.8193], ["C", "4f", 0.1715, 0.5516, 0.6929], ["H", "2e", 0.145, 0.25, 0.268], ["H", "2e", 0.148, 0.25, 0.103], ["H", "2e", 0.602, 0.25, 0.107], ["H", "2e", 0.676, 0.25, 0.646], ["H", "4f", 0.018, 0.571, 0.185], ["H", "4f", 0.09, 0.548, 0.607], ["H", "4f", 0.14, 0.551, 0.909], ["H", "4f", 0.251, 0.066, 0.6923], ["H", "4f", 0.494, 0.138, 0.2], ["O", "2e", 0.4554, 0.25, 0.4524], ["O", "2e", 0.7371, 0.25, 0.5685], ["N", "2e", 0.563, 0.25, 0.1946], ["Cl", "2e", 0.5866, 0.25, 0.8562]]}}, "values": {"formation_energy_eV_per_atom": -0.41, "energy_above_hull_meV_per_atom": 93, "cohesive_energy_eV_per_atom": 4.35, "band_gap_eV": 5.47, "gap_is_direct": true, "least_direct_gap_eV": 5.47, "density_g_per_cm3": 1.45, "volume_Å3_per_atom": 8.26, "magnetic_order": "none", "covalent_groups_of_non_metals_per_formula_unit": {"C7H14NO2": 1}, "dimensions_of_bonding": 0, "is_polar": false, "nearest_neighbours_Å": {"H–O": 1.0, "H–N": 1.03, "C–H": 1.09, "C–O": 1.21, "C–N": 1.5, "H–Cl": 2.01}, "neighbours": {"C1, C4 and C5": "2 H at 1.09 to 1.10 Å (106 to 108° apart) and 2 C at 1.52 to 1.53 Å (C–C–C 111 to 112°)", "C2": "2 O at 1.21 and 1.32 Å (125° apart) and 1 C at 1.52 Å", "C3": "1 N at 1.50 Å and 3 C (1 at 1.52 and 2 at 1.53 Å)", "H1, H2, H5, H6, H7 and H8": "1 C at 1.09 to 1.10 Å", "H3": "1 N at 1.04 Å, facing 1 Cl at 2.22 Å (N–H···Cl 155°)", "H4": "1 O at 1.00 Å, facing 1 Cl at 2.01 Å (O–H···Cl 172°)", "H9": "1 N at 1.03 Å, facing 1 Cl at 2.39 Å (N–H···Cl 150°)", "O1": "1 C at 1.21 Å", "O2": "1 H at 1.00 Å and 1 C at 1.32 Å", "N": "3 H (2 at 1.03 and 1 at 1.04 Å) and 1 C at 1.50 Å", "Cl": "1 H at 2.01 Å"}, "lowest_mixture_of_other_formulas": [{"formula": "CH4", "space_group": "I-43m", "share_of_atoms": 0.3, "formation_energy_eV_per_atom": -0.258, "structure_is_from": "the Materials Project"}, {"formula": "H2O", "space_group": "R-3", "share_of_atoms": 0.24, "formation_energy_eV_per_atom": -1.067, "structure_is_from": "the Materials Project"}, {"formula": "NH4Cl", "space_group": "P-43m", "share_of_atoms": 0.24, "formation_energy_eV_per_atom": -0.706, "structure_is_from": "the Materials Project"}, {"formula": "C", "share_of_atoms": 0.22}], "energy_above_that_mixture_meV_per_atom": 93}, "measured": ["Measured at 298 K: a = 7.382 Å, b = 6.357 Å, c = 9.374 Å and β = 96.24° (Belandria et al., Acta Crystallographica E, 2009; COD 2220699). The relaxed volume is 5.6% smaller. In the measured cell, the relaxed fractional coordinates put every atom but H within 0.14 Å of its measured place, and every H within 0.26 Å. A measured place of H is often rough, above all where it was found with X-rays, which hardly see H and put it too near the atom that it is bonded to."], "notes_on_the_results": {"notes": ["DFT reaches this structure both by itself and after a learned potential has taken the relaxation's first steps. No distortion of lower symmetry was looked for, except any that an order of spins or orbitals brings, so the crystal may be unstable against one.", "Its volume ends 6% smaller than in the measured structure from which it began. The calculation leaves out thermal and zero-point expansion.", "The strongest bonds, judged by their lengths, form separate C₇H₁₄O₂N groups and single Cl atoms, and the shortest contact between those is H–H at 2.00 Å. That joins two of one kind of part, and not parts of different kinds. Between atoms other than H it is O–Cl at 3.01 Å.", "No moments survive from a start with parallel spins.", "The band gap is direct, at the zone-boundary point k = (0.5, 0, −0.5). The conduction bands are as low at the zone-boundary point k = (0, 0, 0.5), to within 0.01 eV. Here k is in the reciprocal axes of the conventional cell."]}, "run_times": {"relaxation_and_ground_state": ["The learned potential PET-MAD, first guess at the structure, which DFT may not use (50 atoms): 32 s on 4 vCPUs (AMD EPYC).", "r²SCAN+rVV10 single point, 2 runs (50 atoms, 24 k-points, spin-polarised): 10 to 16 s each on 16 vCPUs (AMD EPYC).", "r²SCAN+rVV10 relaxation, 4 runs (50 atoms): from 12 s (96 k-points, 2 steps) to 19 s (24 k-points, 11 steps) on 16 vCPUs (AMD EPYC), summing to 57 s.", "r²SCAN+rVV10 single point with band energies, 3 runs (50 atoms, 24 k-points): from 6 s (bands at 10 k-points) to 13 s (bands at 68 k-points) on 16 vCPUs (AMD EPYC), summing to 31 s.", "Together these used 33 vCPU-minutes."]}}